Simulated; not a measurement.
{"material": "Nb₃In on ZnTe(001)", "family": "metallic compounds on III–V and II–VI semiconductors", "design": {"semiconductor": "ZnTe", "face": "(001)", "contact": "Nb3In"}, "name": "Nb₃In on ZnTe(001)", "semiconductor": "ZnTe", "semiconductor_face": "(001)", "contact": "Nb3In", "contact_structure": "relaxed from COD 1538629", "contact_space_group": "Pm-3n", "spin": "none, so any magnetic order is left out", "terminating_element": null, "segregated_element": null, "method": "Periodic cells of alternating semiconductor and contact, each with two interfaces and its own orientation of the contact, which takes the strain. The learned potential PET-MAD chose each cell's endings and arrangement. Our DFT code then relaxed all but the semiconductor's middle in r²SCAN (PAW, 480 eV). A barrier joins r²SCAN's Fermi level to the bulk's HSE06 band edges through the electrostatic potential in that middle, with spin–orbit coupling in the valence edge. It and the interface energy are means of the cell's two interfaces. The interface energy is against the bulk semiconductor and the strained contact, whose strain energy is the learned potential's, at the chemical potentials given, which are in the middle of any range that is left free, and against the pure element for any added atoms. That with no reservoir has each cell at the potentials that favour it least, of those that the two crystals allow. A relaxation has settled once its forces are under 0.12 eV/Å and the next step promises under 0.03 eV, or once they are under 0.35 eV/Å and two steps have gained under 0.03 eV.", "check_against_measurements": {"summary": "This method failed its comparison with measurements on such contacts. Against 47 published barriers of cleanly laid contacts on III–V crystals, nearly all pure metals and two on an antimony-covered face, it was 0.30 eV off (root mean square), and 0.19 eV too low on average. The difference between two contacts on one crystal was 0.22 eV off, which is worse than the 0.17 eV of predicting none, though the difference between two semiconductors under one metal did beat that. These compounds, the ordered alloys and interface energies are unchecked. So these values are this method's, and aren't known to be a real contact's.", "properties": {}}, "notes": ["with one cell, the barrier is that of the arrangement found, and another search could give a different one", "every interface is clean and at 0 K; the search lets the outer 3 to 4 Å of each crystal mix, which for a reactive metal can take up most or all of the contact, as that may be only 11 Å thick", "the search is short and can miss the lowest arrangement, and the barriers have no image lowering or band bending", "the k-mesh is shifted to leave out the zone's centre, so states at a band's very edge aren't sampled; a negative barrier means that the Fermi level lies in the band, and its size is rough", "VASP supplied the band edges' small steps from the k-mesh to the true extrema, and the spin–orbit shift", "the comparison with measurements above has no II–VI crystal; in a separate one, electron barriers on ZnS, ZnTe and CdTe were nearly 0.4 eV too low"], "caution": "Some of these results are doubtful; see the notes after them.", "electron_barrier_eV": 1.25, "hole_barrier_eV": 0.71, "hse06_band_gap_eV": 1.96, "interface_energy_J_per_m2": 0.53, "interface_energy_with_no_reservoir_J_per_m2": 0.86, "values_are": "means over the cells", "cells_without_a_result": 0, "barrier_standard_error_eV": 0.14, "barrier_standard_error_is": "from the 0.14 eV by which such a contact's cells usually scatter", "chemical_potentials_against_the_elements_eV": {"Zn": -0.57, "Te": -0.57, "Nb": -0.03, "In": -0.1}, "cells": [{"contact_face": "(110)", "contact_strains_percent": [-0.2, -5.9], "area_angstrom2": 112.2, "formula": "In18Nb71Te54Zn47", "electron_barrier_eV": 1.25, "hole_barrier_eV": 0.71, "interface_energy_J_per_m2": 0.53, "k_mesh": [4, 2, 1], "largest_force_eV_per_angstrom": 0.097, "relaxation_settled": true, "thickest_mixed_layer_angstrom": 0.0, "contact_atoms": 89, "contact_atoms_over_3.6_angstrom_from_the_semiconductors": 54, "structure_from_the_learned_potential": {"lattice_angstrom": [[8.647, 0.0, 0.0], [0.0, 12.971, 0.0], [-2.083, 2.153, 40.536]], "species": ["In", "In", "In", "In", "In", "In", "Nb", "Nb", "Nb", "Nb", "Nb", "Nb", "Nb", "Nb", "Nb", "Nb", "Nb", "Nb", "Nb", "Nb", "Nb", "Nb", "Nb", "Nb", "Te", "Te", "Te", "Te", "Te", "Te", "Zn", "Zn", "Zn", "Zn", "Zn", "Zn", "Te", "Te", "Te", "Te", "Te", "Te", "Zn", "Zn", "Zn", "Zn", "Zn", "Zn", "Te", "Te", "Te", "Te", "Te", "Te", "Zn", "Zn", "Zn", "Zn", "Zn", "Zn", "Te", "Te", "Te", "Te", "Te", "Te", "Zn", "Zn", "Zn", "Zn", "Zn", "Zn", "Te", "Te", "Te", "Te", "Te", "Te", "Zn", "Zn", "Zn", "Zn", "Zn", "Zn", "Te", "Te", "Te", "Te", "Te", "Te", "Zn", "Zn", "Zn", "Zn", "Zn", "Zn", "Te", "Te", "Te", "Te", "Te", "Te", "Zn", "Zn", "Zn", "Zn", "Zn", "Zn", "Te", "Te", "Te", "Te", "Te", "Te", "Zn", "Zn", "Zn", "Zn", "Zn", "Te", "Te", "Te", "Te", "Te", "Te", "Nb", "Nb", "Nb", "Nb", "Nb", "Nb", "Nb", "Nb", "Nb", "Nb", "Nb", "Nb", "Nb", "Nb", "Nb", "Nb", "Nb", "In", "In", "In", "In", "In", "In", "Nb", "Nb", "Nb", "Nb", "Nb", "Nb", "Nb", "Nb", "Nb", "Nb", "Nb", "Nb", "Nb", "Nb", "Nb", "Nb", "Nb", "Nb", "In", "In", "In", "In", "In", "In", "Nb", "Nb", "Nb", "Nb", "Nb", "Nb", "Nb", "Nb", "Nb", "Nb", "Nb", "Nb", "Nb", "Nb", "Nb", "Nb", "Nb", "Nb"], "cartesian_positions_angstrom": [[6.527, 6.493, -17.332], [0.765, 2.165, -17.313], [7.888, 10.852, -17.301], [2.118, 6.514, -17.332], [3.624, 10.838, -17.246], [5.028, 2.176, -17.25], [8.598, 8.177, -16.264], [0.049, 4.835, -16.267], [5.794, 9.171, -16.248], [2.86, 3.844, -16.254], [5.708, 12.48, -16.17], [2.944, 0.539, -16.172], [0.007, 12.995, -15.492], [4.324, 6.503, -15.511], [5.816, 4.35, -15.472], [2.837, 8.661, -15.47], [7.237, 2.195, -15.401], [1.418, 10.812, -15.39], [1.489, 2.631, -14.433], [7.165, 10.388, -14.423], [7.159, 6.877, -14.342], [1.493, 6.132, -14.341], [4.294, 11.205, -14.11], [4.362, 1.808, -14.11], [3.693, 4.525, -13.538], [6.584, 0.102, -13.51], [4.959, 8.485, -13.538], [2.076, 12.921, -13.509], [0.659, 8.73, -13.494], [7.992, 4.278, -13.5], [6.688, 6.633, -11.596], [1.969, 6.35, -11.588], [3.016, 2.006, -11.451], [5.646, 10.97, -11.453], [5.54, 2.092, -11.357], [3.118, 10.896, -11.37], [6.369, 4.353, -10.046], [2.286, 8.631, -10.051], [2.11, 4.172, -9.975], [6.543, 8.802, -9.976], [2.224, 12.934, -9.824], [6.424, 0.042, -9.822], [8.552, 4.277, -8.474], [0.102, 8.699, -8.476], [4.39, 8.622, -8.432], [4.263, 4.352, -8.429], [0.0, 0.002, -8.371], [4.323, 0.0, -8.244], [4.32, 2.214, -6.841], [4.324, 6.488, -6.883], [4.327, 10.758, -6.84], [-0.015, 2.172, -6.872], [0.001, 6.49, -6.955], [8.663, 10.803, -6.871], [6.486, 10.809, -5.35], [6.486, 2.162, -5.35], [6.486, 6.486, -5.35], [2.162, 10.809, -5.35], [2.162, 2.162, -5.35], [2.162, 6.486, -5.35], [6.486, 12.971, -3.822], [6.486, 4.324, -3.822], [6.486, 8.647, -3.822], [2.162, 12.971, -3.822], [2.162, 4.324, -3.822], [2.162, 8.647, -3.822], [0.0, 8.647, -2.293], [0.0, 0.0, -2.293], [0.0, 4.324, -2.293], [4.324, 8.647, -2.293], [4.324, 0.0, -2.293], [4.324, 4.324, -2.293], [0.0, 10.809, -0.764], [0.0, 2.162, -0.764], [0.0, 6.486, -0.764], [4.324, 10.809, -0.764], [4.324, 2.162, -0.764], [4.324, 6.486, -0.764], [2.162, 6.486, 0.764], [2.162, 10.809, 0.764], [2.162, 2.162, 0.764], [6.486, 6.486, 0.764], [6.486, 10.809, 0.764], [6.486, 2.162, 0.764], [2.162, 8.647, 2.293], [2.162, 12.971, 2.293], [2.162, 4.324, 2.293], [6.486, 8.647, 2.293], [6.486, 12.971, 2.293], [6.486, 4.324, 2.293], [4.324, 4.324, 3.822], [4.324, 8.647, 3.822], [4.324, 0.0, 3.822], [8.647, 4.324, 3.822], [8.647, 8.647, 3.822], [8.647, 0.0, 3.822], [4.324, 6.486, 5.35], [4.324, 10.809, 5.35], [4.324, 2.162, 5.35], [8.647, 6.486, 5.35], [8.647, 10.809, 5.35], [8.647, 2.162, 5.35], [6.494, 2.069, 6.879], [6.493, 6.498, 6.881], [6.489, 10.899, 6.87], [2.154, 2.104, 6.902], [2.157, 6.418, 6.862], [2.157, 10.917, 6.84], [2.159, 8.67, 8.228], [6.643, 4.292, 8.444], [6.498, 8.687, 8.39], [2.165, 4.285, 8.491], [6.186, 0.005, 8.484], [2.31, 12.968, 8.497], [8.564, 0.135, 9.262], [4.266, 8.616, 9.872], [4.457, 4.334, 9.887], [8.709, 8.802, 9.896], [0.064, 4.456, 10.261], [3.069, 10.838, 11.66], [-0.004, 1.92, 11.566], [7.285, 10.906, 11.737], [1.62, 6.602, 11.622], [5.897, 6.597, 11.68], [4.458, 2.008, 11.662], [0.728, 9.138, 12.567], [6.64, 3.907, 12.387], [3.65, 4.728, 12.518], [3.811, 8.263, 12.598], [0.936, 12.434, 12.667], [0.774, 4.309, 13.246], [6.598, 8.69, 13.614], [2.204, 2.142, 13.534], [3.662, 12.994, 13.582], [8.07, 6.552, 13.625], [5.134, 10.784, 13.704], [7.949, 1.652, 14.305], [2.243, 10.343, 14.444], [8.05, 11.34, 14.48], [5.092, 5.948, 14.389], [2.271, 7.007, 14.421], [5.153, 2.764, 14.35], [7.328, 4.335, 15.341], [5.855, 13.027, 15.438], [2.898, 4.31, 15.368], [0.122, 8.68, 15.499], [4.396, 8.643, 15.504], [1.5, 13.013, 15.479], [6.572, 10.347, 16.478], [0.808, 6.008, 16.441], [3.681, 1.705, 16.434], [6.587, 6.968, 16.439], [0.752, 2.659, 16.424], [3.686, 11.339, 16.483], [3.662, 6.451, 17.294], [6.576, 2.216, 17.29], [0.809, 10.84, 17.356], [5.12, 4.325, 17.345], [7.986, 12.994, 17.44], [2.255, 8.659, 17.475], [5.113, 9.136, 18.349], [7.984, 4.805, 18.277], [2.224, 0.503, 18.314], [8.019, 8.183, 18.343], [2.253, 3.841, 18.261], [5.145, 12.523, 18.327], [1.519, 6.478, 19.333], [4.401, 2.195, 19.329], [7.289, 10.841, 19.358], [5.828, 6.47, 19.316], [0.082, 2.179, 19.342], [2.97, 10.836, 19.36], [3.701, 8.177, 20.351], [6.591, 3.855, 20.371], [0.824, 12.521, 20.389], [3.656, 4.809, 20.393], [6.537, 0.516, 20.385], [0.787, 9.136, 20.357], [0.825, 4.33, 21.252], [3.667, 13.002, 21.262], [6.562, 8.65, 21.217], [2.242, 2.175, 21.391], [5.129, 10.834, 21.369], [8.0, 6.482, 21.343], [2.238, 6.986, 22.229], [5.112, 2.687, 22.238], [7.999, 11.347, 22.246], [5.136, 5.968, 22.228], [8.025, 1.661, 22.246], [2.244, 10.329, 22.241]]}, "structure_relaxed_in_r2scan": {"lattice_angstrom": [[8.647, 0.0, 0.0], [0.0, 12.971, 0.0], [-2.083, 2.156, 40.51]], "species": ["In", "In", "In", "In", "In", "In", "Nb", "Nb", "Nb", "Nb", "Nb", "Nb", "Nb", "Nb", "Nb", "Nb", "Nb", "Nb", "Nb", "Nb", "Nb", "Nb", "Nb", "Nb", "Te", "Te", "Te", "Te", "Te", "Te", "Zn", "Zn", "Zn", "Zn", "Zn", "Zn", "Te", "Te", "Te", "Te", "Te", "Te", "Zn", "Zn", "Zn", "Zn", "Zn", "Zn", "Te", "Te", "Te", "Te", "Te", "Te", "Zn", "Zn", "Zn", "Zn", "Zn", "Zn", "Te", "Te", "Te", "Te", "Te", "Te", "Zn", "Zn", "Zn", "Zn", "Zn", "Zn", "Te", "Te", "Te", "Te", "Te", "Te", "Zn", "Zn", "Zn", "Zn", "Zn", "Zn", "Te", "Te", "Te", "Te", "Te", "Te", "Zn", "Zn", "Zn", "Zn", "Zn", "Zn", "Te", "Te", "Te", "Te", "Te", "Te", "Zn", "Zn", "Zn", "Zn", "Zn", "Zn", "Te", "Te", "Te", "Te", "Te", "Te", "Zn", "Zn", "Zn", "Zn", "Zn", "Te", "Te", "Te", "Te", "Te", "Te", "Nb", "Nb", "Nb", "Nb", "Nb", "Nb", "Nb", "Nb", "Nb", "Nb", "Nb", "Nb", "Nb", "Nb", "Nb", "Nb", "Nb", "In", "In", "In", "In", "In", "In", "Nb", "Nb", "Nb", "Nb", "Nb", "Nb", "Nb", "Nb", "Nb", "Nb", "Nb", "Nb", "Nb", "Nb", "Nb", "Nb", "Nb", "Nb", "In", "In", "In", "In", "In", "In", "Nb", "Nb", "Nb", "Nb", "Nb", "Nb", "Nb", "Nb", "Nb", "Nb", "Nb", "Nb", "Nb", "Nb", "Nb", "Nb", "Nb", "Nb"], "cartesian_positions_angstrom": [[6.511, 6.476, -17.318], [0.773, 2.152, -17.306], [7.881, 10.857, -17.297], [2.131, 6.526, -17.318], [3.622, 10.835, -17.232], [5.03, 2.178, -17.237], [8.574, 8.168, -16.253], [0.071, 4.833, -16.257], [5.799, 9.168, -16.252], [2.851, 3.841, -16.253], [5.695, 12.474, -16.119], [2.959, 0.538, -16.116], [0.003, 12.989, -15.453], [4.322, 6.501, -15.483], [5.81, 4.334, -15.405], [2.835, 8.669, -15.405], [7.249, 2.201, -15.404], [1.404, 10.808, -15.394], [1.48, 2.628, -14.42], [7.174, 10.376, -14.416], [7.149, 6.858, -14.352], [1.497, 6.14, -14.35], [4.244, 11.219, -14.077], [4.41, 1.787, -14.078], [3.646, 4.494, -13.534], [6.574, 0.076, -13.485], [5.003, 8.507, -13.537], [2.081, 12.933, -13.484], [0.624, 8.705, -13.478], [8.022, 4.295, -13.482], [6.674, 6.62, -11.605], [1.974, 6.367, -11.604], [2.997, 2.021, -11.475], [5.658, 10.963, -11.483], [5.514, 2.076, -11.344], [3.137, 10.908, -11.351], [6.373, 4.347, -10.067], [2.279, 8.635, -10.066], [2.11, 4.197, -10.002], [6.539, 8.785, -10.001], [2.221, 12.95, -9.834], [6.426, 0.028, -9.834], [8.559, 4.282, -8.488], [0.092, 8.694, -8.489], [4.387, 8.616, -8.443], [4.263, 4.358, -8.444], [0.0, 0.002, -8.383], [4.323, 0.001, -8.252], [4.321, 2.216, -6.846], [4.324, 6.487, -6.885], [4.327, 10.757, -6.846], [-0.013, 2.175, -6.879], [0.001, 6.488, -6.958], [8.661, 10.8, -6.879], [6.486, 10.809, -5.35], [6.486, 2.162, -5.35], [6.486, 6.486, -5.35], [2.162, 10.809, -5.35], [2.162, 2.162, -5.35], [2.162, 6.486, -5.35], [6.486, 12.971, -3.822], [6.486, 4.324, -3.822], [6.486, 8.647, -3.822], [2.162, 12.971, -3.822], [2.162, 4.324, -3.822], [2.162, 8.647, -3.822], [0.0, 8.647, -2.293], [0.0, 0.0, -2.293], [0.0, 4.324, -2.293], [4.324, 8.647, -2.293], [4.324, 0.0, -2.293], [4.324, 4.324, -2.293], [0.0, 10.809, -0.764], [0.0, 2.162, -0.764], [0.0, 6.486, -0.764], [4.324, 10.809, -0.764], [4.324, 2.162, -0.764], [4.324, 6.486, -0.764], [2.162, 6.486, 0.764], [2.162, 10.809, 0.764], [2.162, 2.162, 0.764], [6.486, 6.486, 0.764], [6.486, 10.809, 0.764], [6.486, 2.162, 0.764], [2.162, 8.647, 2.293], [2.162, 12.971, 2.293], [2.162, 4.324, 2.293], [6.486, 8.647, 2.293], [6.486, 12.971, 2.293], [6.486, 4.324, 2.293], [4.324, 4.324, 3.822], [4.324, 8.647, 3.822], [4.324, 0.0, 3.822], [8.647, 4.324, 3.822], [8.647, 8.647, 3.822], [8.647, 0.0, 3.822], [4.324, 6.486, 5.35], [4.324, 10.809, 5.35], [4.324, 2.162, 5.35], [8.647, 6.486, 5.35], [8.647, 10.809, 5.35], [8.647, 2.162, 5.35], [6.494, 2.077, 6.885], [6.493, 6.494, 6.89], [6.491, 10.919, 6.874], [2.148, 2.099, 6.895], [2.154, 6.428, 6.879], [2.156, 10.918, 6.856], [2.138, 8.667, 8.287], [6.61, 4.302, 8.467], [6.484, 8.693, 8.39], [2.123, 4.282, 8.492], [6.204, 0.015, 8.484], [2.327, 12.976, 8.492], [8.583, 0.137, 9.289], [4.277, 8.588, 9.887], [4.399, 4.304, 9.903], [8.65, 8.797, 9.937], [0.042, 4.447, 10.293], [3.057, 10.813, 11.618], [0.018, 1.938, 11.582], [7.344, 10.907, 11.706], [1.657, 6.572, 11.624], [5.84, 6.576, 11.638], [4.458, 2.025, 11.657], [0.763, 9.108, 12.561], [6.654, 3.898, 12.37], [3.688, 4.747, 12.549], [3.813, 8.269, 12.614], [0.955, 12.447, 12.649], [0.784, 4.319, 13.374], [6.601, 8.67, 13.571], [2.228, 2.166, 13.575], [3.641, 12.963, 13.544], [8.034, 6.542, 13.574], [5.15, 10.79, 13.652], [7.975, 1.639, 14.299], [2.24, 10.351, 14.411], [8.081, 11.358, 14.489], [5.096, 5.971, 14.404], [2.301, 7.0, 14.429], [5.169, 2.765, 14.34], [7.306, 4.339, 15.364], [5.857, 13.006, 15.428], [2.937, 4.304, 15.413], [0.12, 8.674, 15.473], [4.415, 8.656, 15.489], [1.528, 13.027, 15.492], [6.566, 10.343, 16.47], [0.806, 6.008, 16.416], [3.718, 1.681, 16.459], [6.598, 6.977, 16.435], [0.743, 2.674, 16.434], [3.688, 11.31, 16.473], [3.673, 6.464, 17.275], [6.585, 2.21, 17.269], [0.804, 10.848, 17.319], [5.122, 4.322, 17.362], [8.004, 12.99, 17.447], [2.26, 8.659, 17.463], [5.102, 9.145, 18.342], [7.982, 4.796, 18.277], [2.226, 0.515, 18.33], [8.036, 8.191, 18.32], [2.27, 3.832, 18.279], [5.159, 12.528, 18.306], [1.518, 6.474, 19.314], [4.42, 2.19, 19.336], [7.302, 10.833, 19.354], [5.83, 6.481, 19.315], [0.08, 2.176, 19.341], [2.96, 10.842, 19.347], [3.692, 8.193, 20.338], [6.602, 3.863, 20.354], [0.828, 12.534, 20.39], [3.645, 4.795, 20.381], [6.537, 0.496, 20.37], [0.791, 9.114, 20.343], [0.828, 4.318, 21.236], [3.664, 13.013, 21.245], [6.56, 8.65, 21.217], [2.245, 2.177, 21.402], [5.123, 10.832, 21.36], [8.01, 6.489, 21.348], [2.223, 6.976, 22.215], [5.101, 2.694, 22.226], [7.986, 11.335, 22.25], [5.151, 5.981, 22.225], [8.03, 1.659, 22.226], [2.251, 10.339, 22.227]]}}], "notes_on_the_results": {"notes": ["in cell 1 the two interfaces together are rich in the semiconductor's anions, as the search could choose among a face's endings and add atoms; a real contact with fewer to draw on could have another barrier", "the search could add or remove atoms at the chemical potentials given, as if from a reservoir, and the interface energy includes what that gained; had the two crystals been their only source, with pure elements left over, the same cells would give 0.86 J/m², or less if those elements reacted in turn", "the calculated gap is 0.2 to 0.4 eV narrower than the measured one"]}, "run_times": ["structure search with the learned potential PET-MAD (190 atoms): 1,314 s on 16 vCPUs (AMD EPYC).", "r²SCAN relaxation in our DFT code (190 atoms): 146 s on 60 vCPUs (AMD EPYC).", "r²SCAN single point in our DFT code (190 atoms): 343 s on 60 vCPUs (AMD EPYC)."]}